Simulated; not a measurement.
{"formula": "KSnSb", "space_group": "P6_3mc", "property": "orbital make-up of the electronic states", "method": {"name": "r²SCAN+rVV10, with Löwdin's projections of the states", "program": "our DFT code", "known_error": "In our tests on 61 crystals, our DFT code and VASP agreed within 0.05 eV on a centre and 1 point on a share nine times in ten, but another choice of orbitals often changes a share by 10 to 60% of itself, and typically moves a centre by 0.1 eV, or by 0.3 for an early metal's d and 0.7 for a metal's p."}, "notes": ["Our DFT code projects the states on free atoms' orbitals, made orthogonal by Löwdin's method, and our own script averages over energy, so counts and shares are approximate.", "A shell's centre is the mean energy of the middle 80% of its filled states, over all its element's atoms, and its marks are the means around their 10% and 90% points. Its count includes its share of the bonds, so a formally empty shell has one too.", "Energies are from the valence-band top, and states are counted down to −17 eV. A shell may have gaps between its marks, so its centre is a mean and needn't be a level. Weight in a distant band can pull a mark far out, and the centre too.", "The shares of the highest filled and the lowest empty state are means over any states that are degenerate with them. Those within 0.3 eV can differ, since a flatter band nearby can outweigh that state.", "The rest of the states lies in shells that aren't named, such as most elements' outer s, or in no orbital, as between the atoms. Most metals' empty p shells aren't projected on, so their neighbours' counts and shares take in part of that weight.", "These states are calculated without spin–orbit coupling, which would split Sb 5p and Sn 5p.", "The remaining notes are on the crystal's structure and ground state.", "Without spin–orbit coupling, a narrow gap in r²SCAN+rVV10 of a compound of Sb, Te, Hg or Tl can be too wide as well as too narrow.", "With spin–orbit coupling a gap in r²SCAN+rVV10 is usually too narrow, so it needn't be nearer the real one than the gap without."], "structure": {"cell": {"a": 4.381, "c": 12.975}, "sites": [["K", "2b", "1/3", "2/3", 0], ["Sn", "2a", 0, 0, 0.2009], ["Sb", "2b", "1/3", "2/3", 0.3106]], "relaxed_in": "r²SCAN+rVV10", "starting_structure": "a measured one from the Crystallography Open Database"}, "values": {"filled_shells": {"K 3p": {"electrons_per_atom": 6.0, "centre_eV": -15.16, "lower_mark_eV": -15.2, "upper_mark_eV": -15.1}, "Sn 5s": {"electrons_per_atom": 1.6, "centre_eV": -6.99, "lower_mark_eV": -10.4, "upper_mark_eV": -2.9}, "Sn 5p": {"electrons_per_atom": 2.6, "centre_eV": -2.57, "lower_mark_eV": null, "upper_mark_eV": -1.1}, "Sb 5s": {"electrons_per_atom": 1.7, "centre_eV": -9.25, "lower_mark_eV": -10.8, "upper_mark_eV": -5.4}, "Sb 5p": {"electrons_per_atom": 3.7, "centre_eV": -2.54, "lower_mark_eV": -6.0, "upper_mark_eV": -1.1}}, "shares_within_0.3_eV_of_the_valence_band_top_percent": {"Sb 5p": 51, "Sn 5p": 30, "Sn 5s": 9, "Sb 5s": 2, "the rest": 8}, "shares_within_0.3_eV_of_the_conduction_band_bottom_percent": {"Sn 5p": 37, "Sb 5p": 21, "Sb 5s": 9, "Sn 5s": 9, "the rest": 23}, "shares_of_the_highest_filled_state_percent": {"Sb 5p": 58, "Sn 5p": 24, "Sn 5s": 13, "the rest": 5}, "shares_of_the_lowest_empty_state_percent": {"Sn 5p": 36, "Sb 5p": 18, "Sn 5s": 10, "Sb 5s": 10, "the rest": 26}}, "ground_state": {"method": "r²SCAN+rVV10", "program": "our DFT code", "energy_above_hull_meV_per_atom": 0, "magnetic_order": "none"}, "notes_on_the_results": {"notes": ["Part of Sn 5p lies far down, among the s bands, which pull its lower mark down to −7.7 eV, so that isn't given as a value.", "The highest energy at which K 3p holds most of the states is −15.09 eV, and the next band begins 3.85 eV above that."]}, "run_times": {"this_property": ["Our DFT code, r²SCAN+rVV10 single point with density of states (6 atoms, 192 k-points, 1,125-point k-mesh for the density of states): 15 s on 16 vCPUs (AMD EPYC)."]}}